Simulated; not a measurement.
{"formula": "Au5AlSn2", "space_group": "C2/m", "property": "optical response and colour of a metal", "method": {"name": "r²SCAN", "program": "dft", "known_error": "In our tests on 21 metals, its reflectance near 633 nm missed the measured one by 4 percentage points in the median, but by 19 to 28 in copper, TiN and AuAl₂, and in an earlier test by 38 in VN."}, "notes": ["The spectrum is that of independent particles, without local fields or spin–orbit coupling. The free electrons' damping isn't calculated, but taken as 0.1 eV. The transitions between bands are smeared by 0.1 eV, and their lifetimes, which would smooth peaks and dips, are left out.", "A reflectance is a flat surface's at normal incidence, and the colour is that of its mirror reflection in daylight. They and ε are means over polarisations. The film is free-standing and has that mean ε, and the sunlight is AM1.5G. The sphere is far smaller than the wavelength, and a value for a range is a mean over photon energy.", "r²SCAN puts the filled d bands of Au too high, so any transitions from them begin too low, in a true metal by some tenths of an eV.", "The lowest plasmon is taken as the first energy at which ε₁ rises through zero with an ε₂ under 2, or under 5 if that zero is sharp. The strongest peak of energy loss can lie far higher. Over 8 eV ε₁ often grazes zero, so the plasmon can be many eV wide, and another zero could have counted. Its energy hasn't been tested against measurement."], "structure": {"cell": {"a": 9.05, "b": 7.046, "c": 5.181, "beta": 98.07}, "sites": [["Au", "2a", 0, 0, 0], ["Au", "8j", 0.119, 0.3001, 0.3236], ["Al", "2c", 0, 0, 0.5], ["Sn", "4i", 0.326, 0, 0.1615]], "relaxed_in": "r²SCAN", "starting_structure": "a calculated one from the Alexandria database"}, "values": {"unscreened_plasma_energy_of_free_electrons_eV": 6.43, "least_unscreened_plasma_energy_over_polarisations_eV": 5.82, "polarisation_of_plasmon_and_onset": "in the direction in which the crystal conducts best", "lowest_plasmon_eV": 10.71, "interband_onset_eV": null, "reflectance_percent": {"450 nm": 71, "550 nm": 76, "633 nm": 79, "650 nm": 79}, "permittivity_at_633_nm": {"ε1": -23, "ε2": 19}, "interband_ε2": {"0.5 eV": 106, "0.75 eV": 66, "1 eV": 52, "1.25 eV": 44, "1.5 eV": 34, "2 eV": 18, "3 eV": 8.4, "5 eV": 4.4}, "plasmonic_quality_−ε1/ε2_at_633_nm": 1.2, "colour_CIELAB": {"L*": 90, "a*": 0, "b*": 4, "C*": 4}, "sunlight_absorbed_by_an_opaque_piece_percent": 22, "daylight_through_a_10_nm_film_percent": 21, "width_of_hyperbolic_range_eV": 0.0, "absorption_of_a_small_sphere_in_water_um2_per_um3": {"400 to 700 nm": 13, "700 to 1350 nm": 2.3}, "mean_interband_ε2_from_800_to_2500_nm": 56}, "ground_state": {"method": "r²SCAN", "program": "dft", "energy_above_hull_meV_per_atom": 115, "magnetic_order": "none"}, "notes_on_the_results": {"notes": ["The free electrons' plasma energy is 6.43 eV (7.5 at 33° from c, 5.8 at 41° from a and 5.8 along b). The plasmon is given for light polarised in the direction in which the crystal conducts best. With the transitions between bands, the lowest plasmon lies at 10.71 eV, where that polarisation's ε₁ rises through zero and ε₂, with the free electrons' part, is 1.6.", "For light polarised in the direction in which the crystal conducts best, the ε₂ of the transitions between bands is already over 1 at 0.3 eV, the lowest energy that is looked at, so no onset is given. A clear window, in which it stays under 1 just above the plasmon, is looked for only where the plasmon lies under 5 eV.", "At 633 nm, by axis, ε is −26 + 19i at 7° from a, −24 + 15i nearly perpendicular to the ab plane and −17 + 23i along b. Depending on the polarisation, the reflectance runs from 72 to 84%, a contrast of 11 points by the unrounded values.", "The absorption of a small sphere of it in water has no strong, clear peak between 0.5 and 5 eV, but rises to 114 μm² per μm³ by 5 eV. The sphere's plasmon needs ε₁ near −3.5 and a small ε₂."]}, "run_times": {"this_property": ["r²SCAN single point with independent-particle optics (8 atoms, 400 k-points, 113 bands, k·p interpolation between the k-points): 1.7 min on 4 vCPUs (AMD EPYC)."]}}